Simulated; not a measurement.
{"material": "amorphous Al₉₅Zr₅ oxide", "nominal_atomic_percent": {"Al": 37.62, "O": 60.4, "Zr": 1.98}, "how_its_cells_were_made": "The learned potential PET-MAD-S 1.6 cooled 6 melts of about 101 atoms (starting temperature 3200 to 3300 K) at 70 to 73 K/ps, with its pressure corrected to DFT's, to 45% of their starting temperature, and then to 300 K in a few ps. VASP, in r²SCAN+rVV10 without spin, then relaxed each glass's atoms and volume at 0 K. Springs kept the hot anions from pairing. So fast a quench leaves more disorder than a real glass has, and the composition may really crystallise or unmix.", "cell": "Number 3 of 6. One cell's values scatter about the glass's.", "atoms_in_the_cell": {"Al": 38, "O": 61, "Zr": 2}, "structure": {"method": "A learned potential's quench, last relaxed in r²SCAN+rVV10 by our DFT code.", "cubic_cell_side_angstrom": 10.254, "positions_angstrom": {"Al": [[10.06, 4.95, 1.23], [5.94, 2.4, 2.18], [2.4, 1.95, 8.34], [0.3, 6.38, 3.52], [1.73, 8.76, 10.25], [6.75, 8.86, 1.17], [5.54, 6.93, 3.18], [3.72, 10.11, 6.05], [6.82, 9.76, 6.45], [6.9, 4.85, 4.07], [3.5, 6.19, 1.44], [2.84, 4.86, 6.34], [7.53, 3.4, 10.06], [8.82, 2.79, 2.65], [8.51, 6.09, 8.96], [2.01, 4.8, 8.97], [1.07, 9.77, 7.02], [2.77, 0.96, 3.35], [0.04, 1.34, 4.77], [5.28, 9.9, 3.65], [4.72, 2.75, 4.93], [2.91, 7.58, 7.38], [4.32, 8.16, 9.91], [1.99, 3.92, 3.72], [6.61, 5.87, 0.69], [9.21, 8.03, 0.88], [0.28, 2.6, 10.04], [5.72, 1.48, 7.79], [4.27, 0.39, 0.81], [3.09, 3.24, 1.11], [7.17, 3.36, 6.82], [3.06, 7.66, 4.56], [4.88, 3.91, 8.97], [8.9, 7.95, 5.47], [0.51, 9.13, 3.11], [0.32, 7.18, 7.94], [9.2, 1.52, 7.78], [7.9, 10.15, 3.3]], "O": [[10.01, 3.08, 1.45], [4.01, 1.13, 4.66], [5.52, 9.52, 0.15], [9.24, 6.4, 4.72], [5.95, 4.31, 0.13], [2.07, 2.35, 10.17], [7.51, 0.69, 7.62], [1.33, 5.3, 5.27], [5.89, 6.27, 4.74], [1.41, 7.75, 3.75], [1.49, 8.63, 8.46], [0.81, 4.9, 2.78], [7.48, 2.75, 1.48], [7.26, 4.83, 5.95], [4.56, 2.13, 1.1], [3.23, 4.64, 2.18], [3.8, 6.99, 3.05], [2.39, 2.46, 2.67], [4.44, 7.7, 8.2], [6.86, 6.08, 8.45], [6.28, 0.72, 2.56], [5.79, 3.36, 3.67], [6.58, 3.05, 8.47], [1.89, 6.22, 7.91], [3.78, 10.12, 2.44], [9.74, 6.66, 1.9], [0.56, 9.03, 1.29], [2.1, 3.65, 7.61], [10.02, 0.59, 6.32], [5.18, 10.18, 7.06], [0.62, 2.97, 4.72], [2.4, 8.77, 6.13], [2.49, 0.74, 7.02], [1.25, 0.27, 3.9], [7.35, 8.08, 6.38], [8.97, 1.31, 3.57], [2.66, 7.3, 0.32], [4.26, 2.16, 8.6], [0.57, 1.34, 8.61], [3.45, 4.54, 9.93], [8.37, 5.02, 0.17], [6.8, 10.15, 4.75], [6.62, 5.7, 2.47], [4.58, 4.81, 7.41], [8.86, 2.93, 6.69], [0.63, 4.57, 9.95], [10.14, 8.3, 6.65], [8.32, 9.51, 1.6], [5.83, 2.4, 6.22], [5.04, 6.84, 0.71], [9.54, 5.72, 7.53], [7.51, 7.45, 0.47], [9.67, 7.4, 9.47], [3.15, 9.75, 10.07], [6.15, 8.51, 2.79], [9.2, 8.99, 4.0], [8.5, 4.05, 3.83], [3.54, 6.57, 5.96], [3.35, 3.8, 4.99], [4.35, 8.91, 4.78], [8.87, 2.47, 9.36]], "Zr": [[9.7, 4.54, 5.65], [5.78, 6.4, 6.81]]}}, "density": {"method": "The volume that VASP's r²SCAN+rVV10 gave after the learned potential's quench.", "known_error": "It was 4% from the measured density (root mean square) in 45 oxide glasses and dense films.", "g_per_cm3": 3.36}, "thermal_conductivity": {"method": "Calculated by the harmonic theory of Allen and Feldman, in r²SCAN+rVV10 without spin, by our plane-wave PAW DFT code. That relaxed the cell's atoms again at its volume, to 0.003 eV/Å, and found its force constants by perturbation theory, at 500 eV and Γ. They were interpolated to 4×4×4 wavevectors, with the long-ranged forces of the Born charges. A mode's diffusivity sums its couplings to the others by the heat flux, and we gave that sum's delta function a Gaussian's standard deviation of 1.5 meV, which is four spacings of the lower half of the modes. The modes have Bose–Einstein statistics, and the structure is frozen at every temperature. Anharmonicity, the long free paths of sound waves, any electrons' heat and a film's interfaces are left out.", "known_error": "It usually reads low, and it failed its check on films. For about 55 bulk oxide glasses at room temperature, it gave a median 0.8 of the measured value, and 0.65 to 1.1 for eight in ten. About a quarter of those were measured as diffusivities, which we multiplied by our own heat capacities. For 19 oxide and nitride films the median was 0.8 too, but that range was 0.5 to 1.6, and it predicted the changes between one laboratory's films no better than assuming none. In–Zn and In–Ga–Zn oxides read 0.45 to 0.75, and no oxide of Hf or Zr could be checked. Other temperatures are nearly unchecked, and the cold values can be much lower still, as Si₃N₄'s was at 100 K.", "cautions": ["Some of these results are doubtful; see the notes after them."], "at_300_k_w_per_m_k": 1.52, "along_x_y_and_z_at_300_k_w_per_m_k": [1.63, 1.45, 1.5], "by_temperature_w_per_m_k": {"100 K": 0.554, "150 K": 0.897, "200 K": 1.17, "250 K": 1.37, "300 K": 1.52, "400 K": 1.72, "500 K": 1.83, "600 K": 1.9}, "notes_on_the_results": {"cautions": ["In this cell, halving or doubling the Gaussian changes the value at 100 K by 11%."]}}, "dielectric_response": {"method": "Perturbation theory in r²SCAN+rVV10 by our DFT code, on a shifted 2×2×2 mesh, with the ions' part from the harmonic modes at Γ. One soft mode can dominate that part in a cell.", "known_error": "These weren't themselves checked against measurements. In 356 oxide cells both constants were a median 2% above those of a method in VASP, whose static constant erred by about 25% against measured oxides. That one was 1.6 to 1.8 times too high for five of nine films with much La or Zr, and only 0.4 to 0.6 of the four highest measured constants, those of Nb₂O₅, SrTa₂O₆, LaLuO₃ and a bismuth borate.", "electronic_dielectric_constant": 2.94, "static_dielectric_constant": 9.89, "mean_born_charges_e": {"Al": 2.79, "O": -1.89, "Zr": 4.65}}, "run_times": ["r²SCAN+rVV10 relaxation, perturbation theory with a field and Allen–Feldman sums in our DFT code (101 atoms): 346 s on 16 vCPUs (AMD EPYC)."]}